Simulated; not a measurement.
{"formula": "VZn", "space_group": "P4/mmm", "property": "altermagnetism and spin splitting", "method": {"name": "r²SCAN", "program": "dft", "known_error": "Its classing of a given order agreed with a second analysis for all 137 antiferromagnets in our tests, so it is as sure as the calculated order and structure."}, "notes": ["In the calculated order, spins are opposed in all of the V–V pairs at 2.60 Å and in none at 3.67 Å. The real crystal's pattern can be another.", "The remaining notes are on the crystal's structure and ground state.", "r²SCAN can give a metal moments that are too large, or that the real one lacks, and can choose the wrong order.", "r²SCAN's large moments on V made several metals' volumes over 5% too large in our tests."], "structure": {"cell": {"a": 2.596, "c": 4.102}, "sites": [["V", "1a", 0, 0, 0], ["Zn", "1d", 0.5, 0.5, 0.5]], "relaxed_in": "r²SCAN", "starting_structure": "a calculated one, made by putting other elements into a structure from the Materials Project or the Crystallography Open Database and relaxing it with the learned potential PET-OMat"}, "values": {"is_altermagnet": false, "largest_spin_moment_within_a_sphere_μB": 1.63}, "ground_state": {"method": "r²SCAN", "program": "dft", "energy_above_hull_meV_per_atom": 0, "magnetic_order": "antiferromagnetic"}, "notes_on_the_results": {"notes": ["It isn't an altermagnet, since a translation takes one spin's atoms to the other's, which makes the two spins' bands the same at every k-point. None of the orders that were searched is one."]}}